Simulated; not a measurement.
{"property": "how strain changes a point defect's energies", "host": "hcp Ti", "formula": "Ti", "defect": "Ge on a site of Ti", "symbol": "Ge_Ti", "method": "Plane-wave PAW DFT, in a supercell of 96 sites with 6×6×4 k-points, Methfessel–Paxton smearing of 0.2 eV and the defect's own symmetry, at 0 K and without vibrations, dispersion or spin–orbit coupling. It started on that site and was rattled and relaxed, and no other site was searched. PBEsol relaxed the atoms to 0.005 eV/Å without strain, and to 0.01 at each strain of the series. r²SCAN and RPBE each moved the atoms again, without strain. Each method has its own lattice and elastic constants, and its cutoff's middle is 390 eV in PBEsol, 450 eV in r²SCAN and 390 eV in RPBE. Each relaxed cell was searched for lower electronic states of that symmetry. A strained one starts from the unstrained structure and magnetic order, so another form may come lower under strain. Dipoles come from the stress less the perfect supercell's, averaged over the defect's own symmetry.", "known_error": "On about 4×4×4 k-points the main method (PBEsol, or RPBE in Fe, Co and Ni) missed 63 measured volumes of solutes and vacancies in elemental metals by just over 25% of their mean size on average, with every clear sign right, which narrowly fails a mark that was set beforehand. It was worst in iron and for both vacancies that were checked, whose contractions came out about twice the measured ones. No compound was checked. The series' departures from straight lines depend on the k-mesh, and are unsure.", "definitions": "Strain and stress are positive in tension. The conventional cell's a lies along x and its b in the plane of x and y, and tensors are listed as xx, yy, zz, yz, xz and xy. The elastic dipole is minus the formation energy's slope in the strain, with the atoms' chemical potentials fixed. The relaxation volume is that energy's slope in the pressure, where 1 Å³ is 6.24 meV/GPa. It's the crystal's change of volume at a fixed number of sites. An atom's listed neighbours are only its nearest, and may leave out bonds that are over about a tenth longer. Under biaxial strain the crystal is a film on the named plane with a free face, and under uniaxial stress a bar along the named direction with free sides, both by linear elasticity.", "notes": ["In this host the slopes under biaxial strain or uniaxial stress may depend on the k-mesh. In three of eight repeats on a finer k-mesh in non-cubic metals, a single defect's slope under biaxial strain or uniaxial stress moved by 12 to 17%, while its volume held."], "host_crystal": {"space_group": "P6_3/mmc", "a_b_c_Å": {"PBEsol": [2.901, 2.901, 4.589], "r²SCAN": [2.935, 2.935, 4.637], "RPBE": [2.967, 2.967, 4.695]}, "volume_per_atom_Å3": {"PBEsol": 16.72, "r²SCAN": 17.3, "RPBE": 17.89}, "bulk_modulus_GPa": {"PBEsol": 120, "r²SCAN": 118, "RPBE": 106}, "elastic_constants_in_PBEsol_GPa": {"C11": 178, "C12": 95, "C13": 82, "C33": 201, "C44": 41, "C66": 41}}, "structure_in_PBEsol": {"point_group_within_0.04_Å": "-6m2", "in_words": "One Ge has 12 Ti at 2.79 to 2.85 Å, and lies on a site of Ti, which in the perfect crystal has 12 neighbours at a mean 2.87 Å.", "nearest_atoms_Å": ["Ge 0.00 0.00 0.00", "Ti 1.41 -0.81 2.27", "Ti 1.41 -0.81 -2.27", "Ti 0.00 1.63 2.27", "Ti -1.41 -0.81 2.27", "Ti 0.00 1.63 -2.27", "Ti -1.41 -0.81 -2.27", "Ti -1.45 2.46 0.00", "Ti -2.85 0.03 0.00", "Ti 1.40 -2.49 0.00", "Ti 2.85 0.03 0.00", "Ti -1.40 -2.49 0.00", "Ti 1.45 2.46 0.00"]}, "elastic_dipole_eV": {"PBEsol": [-3.5, -3.5, -2.9, 0.0, 0.0, 0.0], "r²SCAN": [-3.9, -3.9, -3.2, 0.0, 0.0, 0.0], "RPBE": [-3.4, -3.4, -2.7, 0.0, 0.0, 0.0]}, "relaxation_volume_Å3": {"PBEsol": -4.5, "r²SCAN": -5.0, "RPBE": -4.8}, "slopes_of_the_formation_energy": {"meV_per_%_of_biaxial_strain": {"(0 0 1)": {"PBEsol": 46, "r²SCAN": 54, "RPBE": 47}}, "meV_per_%_of_strain_under_uniaxial_stress": {"[1 0 0]": {"PBEsol": 13, "r²SCAN": 17, "RPBE": 14}}}, "agreement_of_the_methods": "Each of the defect's volumes and slopes has 3 methods. Of the 3 that aren't close to zero, they agree on every sign, and their range is a median 15% of the largest size.", "series_in_PBEsol": {"hydrostatic_pressure": {"volume_change_%": [-1.5, 0.0, 1.5], "pressure_GPa": [1.85, 0.0, -1.74], "defect": {"change_in_formation_energy_meV": [-50, 0, 49], "mean_distance_from_Ge_to_its_12_nearest_Ti_Å": [2.809, 2.824, 2.838]}}, "biaxial_strain_on_(0 0 1)": {"strain_%": [-2.0, -1.0, 0.0, 1.0, 2.0], "stress_GPa": [-4.26, -2.1, 0.0, 2.02, 3.93], "volume_change_per_unit_strain": 1.18, "defect": {"change_in_formation_energy_meV": [-100, -48, 0, 43, 76], "mean_distance_from_Ge_to_its_12_nearest_Ti_Å": [2.804, 2.814, 2.824, 2.831, 2.837]}}, "uniaxial_stress_along_[1 0 0]": {"strain_%": [-1.0, 0.0, 1.0], "stress_GPa": [-1.24, 0.0, 1.11], "volume_change_per_unit_strain": 0.34, "defect": {"change_in_formation_energy_meV": [-14, 0, 13], "mean_distance_from_Ge_to_its_12_nearest_Ti_Å": [2.821, 2.824, 2.826]}}}, "run_times": ["PBEsol relaxation, in the DFT code (96 atoms): 74 s on 32 vCPUs (AMD EPYC 9755).", "PBEsol relaxation and search for lower states of the perfect supercell, in the DFT code (96 atoms): 93 s on 32 vCPUs (AMD EPYC).", "PBEsol relaxation and search for lower states, in the DFT code (96 atoms): 285 s on 32 vCPUs (AMD EPYC).", "PBEsol relaxations and searches for lower states under strain of the perfect supercell, in the DFT code, 3 runs (96 atoms): 123 to 207 s each on 32 vCPUs (AMD EPYC).", "PBEsol relaxations and searches for lower states under strain, in the DFT code, 3 runs (96 atoms): 605 to 1,581 s each on 32 vCPUs (AMD EPYC 9755, Intel Xeon).", "r²SCAN relaxation and search for lower states of the perfect supercell, in the DFT code (96 atoms): 90 s on 32 vCPUs (AMD EPYC).", "r²SCAN relaxation and search for lower states, in the DFT code (96 atoms): 454 s on 32 vCPUs (Intel Xeon).", "RPBE relaxation and search for lower states of the perfect supercell, in the DFT code (96 atoms): 54 s on 32 vCPUs (AMD EPYC).", "RPBE relaxation and search for lower states, in the DFT code (96 atoms): 532 s on 32 vCPUs (AMD EPYC 9755)."]}